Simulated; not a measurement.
{"formula": "ZrRh2", "space_group": "C2/m", "property": "orbital make-up of the electronic states", "method": {"name": "r²SCAN, with Löwdin's projections of the states", "program": "our DFT code", "known_error": "In our tests on 61 crystals, our DFT code and VASP agreed within 0.05 eV on a centre and 1 point on a share nine times in ten, but another choice of orbitals often changes a share by 10 to 60% of itself, and typically moves a centre by 0.1 eV, or by 0.3 for an early metal's d and 0.7 for a metal's p."}, "notes": ["Our DFT code projects the states on free atoms' orbitals, made orthogonal by Löwdin's method, and our own script averages over energy, so counts and shares are approximate.", "A shell's centre is the mean energy of the middle 80% of its filled states, over all its element's atoms, and its marks are the means around their 10% and 90% points. Its count includes its share of the bonds, so a formally empty shell has one too.", "Energies are from the Fermi level, and states are counted down to −12 eV, or −17 for Zr 4d. A shell may have gaps between its marks, so its centre is a mean and needn't be a level. Weight in a distant band can pull a mark far out, and the centre too.", "Densities of states are of both spins, and are converged to about 5%, except beside narrow peaks and in dips. Those at the Fermi level are averaged over about 0.1 eV, so beside a steep edge they take in its tail.", "The rest of the states lies in shells that aren't named, such as most elements' outer s, or in no orbital, as between the atoms. Most metals' empty p shells aren't projected on, so their neighbours' counts and shares take in part of that weight."], "values": {"filled_shells": {"Zr 4d": {"electrons_per_atom": 2.9, "centre_eV": -2.85, "lower_mark_eV": -4.7, "upper_mark_eV": -0.7}, "Rh 4d": {"electrons_per_atom": 8.3, "centre_eV": -2.6, "lower_mark_eV": -4.4, "upper_mark_eV": -0.8}}, "states_at_the_fermi_level_per_eV_per_atom": 0.74, "mean_states_per_eV_per_atom_in_ranges_from_the_fermi_level": {"−1.5 to 0 eV": 1.14, "−0.3 to 0 eV": 0.82, "0 to 0.3 eV": 0.64, "0 to 1.5 eV": 0.53}, "shares_at_the_fermi_level_percent": {"Rh 4d": 67, "Zr 4d": 19, "the rest": 14}, "states_at_the_fermi_level_per_eV_per_atom_of_its_element": {"Zr 4d": 0.43, "Rh 4d": 0.74}}, "structure": {"cell": {"a": 8.797, "b": 4.066, "c": 5.536, "beta": 103.5}, "sites": [["Zr", "4i", 0.3581, 0, 0.199], ["Rh", "2a", 0, 0, 0], ["Rh", "2c", 0, 0, 0.5], ["Rh", "4i", 0.3223, 0, 0.6799]], "relaxed_in": "r²SCAN", "starting_structure": "a calculated one from the Alexandria database"}, "ground_state": {"method": "r²SCAN", "program": "our DFT code", "energy_above_hull_meV_per_atom": 49, "magnetic_order": "none"}, "notes_on_the_results": {"notes": ["Within 1.5 eV of the Fermi level the density of states, per eV and atom and averaged over about 0.1 eV, is highest (1.73) at −1.45 eV. Within 1.5 eV of the Fermi level it is lowest (0.29) at +0.85 eV.", "The remaining notes are on the crystal's structure and ground state.", "Another structure of this formula, one from OQMD in space group Pnma, lies 27 meV per atom below the crystal."]}, "run_times": {"this_property": ["Our DFT code, r²SCAN single point with density of states (6 atoms, 700 k-points, 3,888-point k-mesh for the density of states): 55 s on 16 vCPUs (Intel Xeon)."]}}